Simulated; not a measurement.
{"formula": "CsPH2", "space_group": "Imm2", "property": "effective masses", "method": {"name": "r²SCAN+rVV10 without spin–orbit coupling or phonons, as the bare bands' conductivity masses, averaged over each edge's carriers at 300 K", "program": "The DFT code and BoltzTraP2 26.3.1", "known_error": "In our tests against HSE06 with spin–orbit coupling, r²SCAN's mean masses were 8% off for the electrons of 12 semiconductors and 13% off for the holes of nine, which were mostly too light."}, "notes": ["A carrier's mass is the harmonic mean over directions.", "The distance to the next band is the least at one k-point, among the states within 0.1 eV of the edge.", "Coordinates of k are in the reciprocal axes of the conventional cell.", "The remaining notes are on the crystal's structure and ground state.", "The gap in r²SCAN+rVV10 is typically 20 to 30% too narrow, by our tests."], "structure": {"cell": {"a": 4.601, "b": 5.933, "c": 7.538}, "sites": [["Cs", "2a", 0, 0, 0], ["P", "2a", 0, 0, 0.482], ["H", "4c", 0.2249, 0, 0.6127]], "relaxed_in": "r²SCAN+rVV10", "starting_structure": "a calculated one from the Alexandria database"}, "values": {"electron_mass_mₑ": 0.63, "electron_masses_by_direction_mₑ": {"along c": 0.46, "along a": 0.58, "along b": 1.2}, "electron_density_of_states_mass_mₑ": 1.2, "effective_density_of_conduction_states_at_300_K_per_cm3": 3.1e+19, "conduction_bottom_at": "zone-boundary point k = (0.5, 0.5, 0)", "distance_to_the_next_conduction_band_eV": 2.41, "hole_mass_mₑ": 0.83, "hole_masses_by_direction_mₑ": {"along b": 0.42, "along a": 1.2, "along c": 2.7}, "hole_density_of_states_mass_mₑ": 1.0, "effective_density_of_valence_states_at_300_K_per_cm3": 2.6e+19, "valence_top_at": "Γ", "distance_to_the_next_valence_band_eV": 2.54}, "ground_state": {"method": "r²SCAN+rVV10", "program": "dft", "energy_above_hull_meV_per_atom": 27, "magnetic_order": "none"}, "notes_on_the_results": {"notes": ["The remaining notes are on the crystal's structure and ground state.", "The crystal lies 27 meV per atom above another structure of this formula, one from our own calculations in space group P2_1."]}, "run_times": {"this_property": ["r²SCAN+rVV10 single point with band energies, 5 runs (4 atoms, 96 k-points): from 6 s (bands at 252 k-points) to 9 s (bands at 320 k-points) on 4 vCPUs, summing to 40 s.", "BoltzTraP2, band interpolation and Boltzmann transport (4 atoms, 2 bands, 609 irreducible k-points): 7 s on 4 vCPUs (AMD EPYC).", "Together these used 3.1 vCPU-minutes."]}}